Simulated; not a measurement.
{"formula": "Bi2InS4", "space_group": "Pbam", "property": "orbital make-up of the electronic states", "method": {"name": "r²SCAN, with Löwdin's projections of the states", "program": "our DFT code", "known_error": "In our tests on 61 crystals, our DFT code and VASP agreed within 0.05 eV on a centre and 1 point on a share nine times in ten, but another choice of orbitals often changes a share by 10 to 60% of itself, and typically moves a centre by 0.1 eV, or by 0.3 for an early metal's d and 0.7 for a metal's p."}, "notes": ["Our DFT code projects the states on free atoms' orbitals, made orthogonal by Löwdin's method, and our own script averages over energy, so counts and shares are approximate.", "A shell's centre is the mean energy of the middle 80% of its filled states, over all its element's atoms, and its marks are the means around their 10% and 90% points. Its count includes its share of the bonds, so a formally empty shell has one too.", "Energies are from the Fermi level, and states are counted down to −17 eV. A shell may have gaps between its marks, so its centre is a mean and needn't be a level. Weight in a distant band can pull a mark far out, and the centre too.", "Densities of states are of both spins, and are converged to about 5%, except beside narrow peaks and in dips. Those at the Fermi level are averaged over about 0.1 eV, so beside a steep edge they take in its tail.", "The rest of the states lies in shells that aren't named, such as most elements' outer s, or in no orbital, as between the atoms.", "These states are calculated without spin–orbit coupling, which would split Bi 6p and In 5p."], "structure": {"cell": {"a": 7.281, "b": 12.569, "c": 3.785}, "sites": [["Bi", "4g", 0.1099, 0.3457, 0], ["In", "2b", 0, 0, 0.5], ["S", "4g", 0.2429, 0.0411, 0], ["S", "4h", 0.1224, 0.7994, 0.5]], "relaxed_in": "r²SCAN", "starting_structure": "a calculated one from the Alexandria database"}, "values": {"filled_shells": {"Bi 6s": {"electrons_per_atom": 1.9, "centre_eV": -11.49, "lower_mark_eV": -14.9, "upper_mark_eV": -5.7}, "Bi 6p": {"electrons_per_atom": 2.3, "centre_eV": null, "lower_mark_eV": null, "upper_mark_eV": -1.3}, "In 5s": {"electrons_per_atom": 1.0, "centre_eV": -7.36, "lower_mark_eV": -14.2, "upper_mark_eV": -3.7}, "In 5p": {"electrons_per_atom": 1.6, "centre_eV": null, "lower_mark_eV": null, "upper_mark_eV": -3.2}, "S 3p": {"electrons_per_atom": 4.6, "centre_eV": -3.85, "lower_mark_eV": -6.5, "upper_mark_eV": -2.3}}, "states_at_the_fermi_level_per_eV_per_atom": 0.42, "mean_states_per_eV_per_atom_in_ranges_from_the_fermi_level": {"−1.5 to 0 eV": 0.095, "−0.3 to 0 eV": 0.33, "0 to 0.3 eV": 0.44, "0 to 1.5 eV": 0.5}, "shares_at_the_fermi_level_percent": {"Bi 6p": 54, "S 3p": 27, "In 5s": 7, "In 5p": 2, "Bi 6s": 1, "the rest": 10}, "states_at_the_fermi_level_per_eV_per_atom_of_its_element": {"Bi 6s": 0.01, "Bi 6p": 0.79, "In 5s": 0.19, "In 5p": 0.072, "S 3p": 0.2}}, "ground_state": {"method": "r²SCAN", "program": "our DFT code", "energy_above_hull_meV_per_atom": 122, "magnetic_order": "none"}, "notes_on_the_results": {"notes": ["Part of Bi 6p lies far down, among the s bands, which pull its lower mark down to −11.7 eV, and can pull its centre too, which comes out at −4.93 eV, so neither is given as a value.", "Part of In 5p lies far down, among the s bands, which pull its lower mark down to −14.9 eV, and can pull its centre too, which comes out at −7.95 eV, so neither is given as a value.", "Within 1.5 eV of the Fermi level the density of states, per eV and atom and averaged over about 0.1 eV, is highest (0.66) at +1.30 eV. Unaveraged, it is under 0.002, as in a gap or a very light band, from about −1.73 to −0.78 eV.", "The remaining notes are on the crystal's structure and ground state.", "Spin–orbit coupling takes the ground state's density of states at the Fermi level from 0.42 to 0.51 per eV per atom."]}, "run_times": {"this_property": ["Our DFT code, r²SCAN single point with density of states (14 atoms, 135 k-points, 918-point k-mesh for the density of states): 23 s on 16 vCPUs (AMD EPYC)."]}}